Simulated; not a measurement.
{"material": "ZrO2 with Sc on 3.12% of the cation sites and Nb on 3.12% of the cation sites, stress-free", "wanted": "its permittivity, stiffness and piezoelectric constants", "series": ["Fluorite oxides with 1 Sc on cation sites and 1 Nb on cation sites, in a cell of 32 formula units, stress-free: the host changes", "ZrO2 with 1 X on cation sites and 1 Nb on cation sites, in a cell of 32 formula units, stress-free: the element X changes", "ZrO2 with 1 Sc on cation sites and 1 X on cation sites, in a cell of 32 formula units, stress-free: the element X changes", "ZrO2 with n Sc on cation sites and n Nb on cation sites, in a cell of 32 formula units, stress-free: the number n changes"], "method": "Plane-wave PAW DFT in our DFT code, at 0 K, in a neutral periodic cell of 32 formula units, Zr30ScNbO64, with a smooth cutoff centred at 570 eV (510 in HSE06). Structures were searched with the learned potential PET-MAD, and relaxed on the forces of r²SCAN+rVV10. The cations are in one fixed quasi-random arrangement. The search for the tetragonal phase leans against forms in which Hf and Zr lose their eighth bond, so such a form can lie lower. The cell's edges are relaxed and its angles held, but for the monoclinic one. Values in r²SCAN, PBEsol, LDA and HSE06 are each relaxed again in that functional, on its own lattice. Gaps are between the last filled and the first empty level on four k-points that include Γ, after a search for lower electronic states. Optical permittivities and Born charges are by perturbation theory, on k-points that our DFT code refines. The ions' harmonic response, the stiffness and the Berry phases are by finite differences on the k-point (¼, ¼, ¼), and in HSE06 on those four points.", "definitions": "Permittivities are relative and at fixed strain, stiffnesses are at fixed field, and piezoelectric constants are the proper ones. All are those of one domain, with no part from moving walls, hopping defects or a change of phase. Axes 1, 2 and 3 are x, y and z, which lie along or near each cell's a, b and c. In the polar phase a is the long axis, and c points along the polarisation as counted from the fluorite structure. The tetragonal phase has a cell like the fluorite's, and its fourfold axis is that of its largest shift, which is usually a. d33f is along c, with the plane across it clamped. A mean is a third of the trace. The effective polar frequency is that at which one vibration with all the Born charges' strength would give the ions' part of the permittivity. The shifts are means along axis 3, for a field or a strain along it, and linearity is tested only there. Coordinations are Hoppe's effective ones.", "known_errors": ["Mean errors of r²SCAN+rVV10 against measurements at room temperature, with marks that were set beforehand: monoclinic and polar fluorites' static permittivity, 17% on 4 values (mark 25%); bulk yttria-stabilised zirconia's static permittivity, 21% on 4 values (mark 20%) and 44% on 1 change with doping, which misses; doped tetragonal and cubic films' static permittivity, 41% on 6 values (mark 25%), which misses; yttria-stabilised zirconia's optical permittivity, 9% on 1 value (mark 10%).", "For HfO2 and its alloys alone, the sizes were off by these amounts: static permittivity −31 to +145% (8 values).", "For ZrO2 and its alloys alone, the sizes were off by these amounts: static permittivity −11 to +27% (6 values); optical permittivity +9% (1 value).", "Laboratories differ by up to about half on these permittivities. Stiffnesses, piezoelectric constants, strained films and uncompensated vacancies weren't checked against measurements.", "Against denser k-meshes, in one or two doped cells, the semilocal permittivities, stiffnesses and e33 moved by 0.2% at most, and the shears' e by under 2%, but the one k-point splits tetragonal HfO2's two equal principal values by up to 6%.", "In 16 polar cells VASP, along our DFT code's patterns of shifts, differed on average by 2.9% in the ions' part of ε33, 3.7% in e33 and 0.6% in C33.", "In 3 doped hafnias, the standard deviation between two or three quasi-random arrangements was 0 to 2% in the monoclinic phase's mean static permittivity, 1 to 5% in the polar one's, 18 to 39% in the tetragonal one's and 7 to 43% in e33.", "In 5 doped zirconias, the standard deviation between two or three quasi-random arrangements was 0 to 1% in the monoclinic phase's mean static permittivity, 1 to 10% in the polar one's, 2 to 7% in the tetragonal one's and 3 to 32% in e33."], "phases": {"polar orthorhombic (Pca2₁)": {"mean_static_permittivity": {"r²SCAN+rVV10": 25.5, "r²SCAN": 26.3, "PBEsol": 26.8, "LDA": 24.9, "HSE06": 25.3}, "static_permittivity_11_22_33": {"r²SCAN+rVV10": [21.8, 27.3, 27.3], "r²SCAN": [22.2, 28.5, 28.3], "PBEsol": [23.1, 29.4, 28.0], "LDA": [21.6, 27.2, 25.9], "HSE06": [21.3, 27.3, 27.2]}, "mean_optical_permittivity": {"r²SCAN+rVV10": 5.1, "r²SCAN": 5.08, "PBEsol": 5.57, "LDA": 5.55, "HSE06": 4.71}, "e33_C_per_m2": {"r²SCAN+rVV10": -1.66, "r²SCAN": -1.51, "PBEsol": -1.56, "LDA": -1.76, "HSE06": -1.45}, "e31_C_per_m2": {"r²SCAN+rVV10": -1.82, "r²SCAN": -2.14, "PBEsol": -1.7, "LDA": -1.29, "HSE06": -2.24}, "e32_C_per_m2": {"r²SCAN+rVV10": -1.95, "r²SCAN": -1.97, "PBEsol": -1.84, "LDA": -1.74, "HSE06": -1.88}, "e15_C_per_m2": {"r²SCAN+rVV10": -0.28, "r²SCAN": -0.34, "PBEsol": -0.29, "LDA": -0.2, "HSE06": -0.37}, "e24_C_per_m2": {"r²SCAN+rVV10": 0.74, "r²SCAN": 0.75, "PBEsol": 0.79, "LDA": 0.78, "HSE06": 0.65}, "d33_pm_per_V": {"r²SCAN+rVV10": -2.6, "r²SCAN": -1.8, "PBEsol": -2.4, "LDA": -3.4, "HSE06": -1.6}, "d31_pm_per_V": {"r²SCAN+rVV10": -3.0, "r²SCAN": -4.6, "PBEsol": -2.8, "LDA": -1.0, "HSE06": -5.2}, "d32_pm_per_V": {"r²SCAN+rVV10": -3.1, "r²SCAN": -3.0, "PBEsol": -3.1, "LDA": -2.9, "HSE06": -2.5}, "d15_pm_per_V": {"r²SCAN+rVV10": -3.2, "r²SCAN": -4.2, "PBEsol": -3.4, "LDA": -2.2, "HSE06": -4.5}, "d24_pm_per_V": {"r²SCAN+rVV10": 8.5, "r²SCAN": 8.8, "PBEsol": 9.8, "LDA": 9.1, "HSE06": 7.4}, "d33f_pm_per_V": {"r²SCAN+rVV10": -4.46, "r²SCAN": -3.99, "PBEsol": -4.3, "LDA": -4.73, "HSE06": -3.67}, "C11_C22_C33_GPa": {"r²SCAN+rVV10": [370, 385, 373], "r²SCAN": [345, 384, 378], "PBEsol": [360, 372, 362], "LDA": [400, 391, 372], "HSE06": [339, 399, 394]}, "C23_C13_C12_GPa": {"r²SCAN+rVV10": [124, 107, 143], "r²SCAN": [124, 98, 130], "PBEsol": [124, 109, 142], "LDA": [132, 127, 164], "HSE06": [128, 95, 128]}, "C44_C55_C66_GPa": {"r²SCAN+rVV10": [87, 89, 125], "r²SCAN": [85, 82, 120], "PBEsol": [81, 83, 120], "LDA": [86, 93, 130], "HSE06": [89, 81, 120]}, "Hill_bulk_and_shear_moduli_GPa": {"r²SCAN+rVV10": [208, 109], "r²SCAN": [201, 105], "PBEsol": [205, 103], "LDA": [223, 109], "HSE06": [203, 108]}, "gap_eV": {"r²SCAN+rVV10": 3.56, "r²SCAN": 3.57, "PBEsol": 3.14, "LDA": 3.15, "HSE06": 4.77}, "lattice_constants_A": {"r²SCAN+rVV10": [5.265, 5.053, 5.077], "r²SCAN": [5.281, 5.064, 5.091], "PBEsol": [5.251, 5.043, 5.065], "LDA": [5.207, 5.008, 5.025], "HSE06": [5.264, 5.049, 5.077]}, "what_explains_them_in_r²SCAN+rVV10": {"volume_per_cation_site_A3": 33.77, "density_g_per_cm3": 5.991, "by_element": {"Sc": {"coordination": 6.7, "bond_A": 2.164, "bader_charge_e": 2.14, "mean_born_charge_e": 4.09, "shift_against_O_pm_per_MV_per_cm": 0.93, "shift_against_O_pm_per_percent_of_strain": -1.2}, "Zr": {"coordination": 6.7, "bond_A": 2.145, "bader_charge_e": 2.69, "mean_born_charge_e": 5.38, "shift_against_O_pm_per_MV_per_cm": 0.89, "shift_against_O_pm_per_percent_of_strain": -1.2}, "Nb": {"coordination": 6.4, "bond_A": 2.043, "bader_charge_e": 2.88, "mean_born_charge_e": 6.28, "shift_against_O_pm_per_MV_per_cm": 0.89, "shift_against_O_pm_per_percent_of_strain": -1.14}, "O": {"coordination": 3.4, "bond_A": 2.14, "bader_charge_e": -1.34, "mean_born_charge_e": -2.69}}, "largest_shear_stress_that_the_held_shape_leaves_GPa": 0.2, "anions'_mean_polar_shift_A": 0.288, "effective_polar_frequency_per_cm": 305, "ions'_part_of_the_permittivity_33": {"linear": 22.2, "between fields of ±1 MV/cm": 22.3}, "with_the_ions_clamped": {"e33_C_per_m2": 0.66, "C33_GPa": 424}, "ions'_part_of_e33_C_per_m2": {"linear": -2.33, "between strains of ±0.5%": -2.33}}}, "tetragonal (P4₂/nmc)": {"mean_static_permittivity": {"r²SCAN+rVV10": 50.5, "r²SCAN": 58.9, "PBEsol": 54.0, "LDA": 41.4, "HSE06": 54.9}, "static_permittivity's_principal_values": {"r²SCAN+rVV10": [18.5, 66.0, 67.1], "r²SCAN": [18.3, 78.1, 80.2], "PBEsol": [20.0, 70.4, 71.6], "LDA": [20.7, 51.6, 51.9], "HSE06": [18.7, 72.7, 73.4]}, "mean_optical_permittivity": {"r²SCAN+rVV10": 5.13, "r²SCAN": 5.1, "PBEsol": 5.61, "LDA": 5.62, "HSE06": 4.75}, "Hill_bulk_and_shear_moduli_GPa": {"r²SCAN+rVV10": [193, 73]}, "gap_eV": {"r²SCAN+rVV10": 3.86, "r²SCAN": 3.87, "PBEsol": 3.44, "LDA": 3.4, "HSE06": 5.08}, "lattice_constants_A": {"r²SCAN+rVV10": [5.2, 5.078, 5.077], "r²SCAN": [5.225, 5.089, 5.088], "PBEsol": [5.176, 5.066, 5.065], "LDA": [5.107, 5.028, 5.027], "HSE06": [5.201, 5.071, 5.07]}, "share_of_Hf_and_Zr_with_eight_bonds_of_those_that_vacancies_allow": {"r²SCAN+rVV10": 1.0, "r²SCAN": 1.0, "PBEsol": 1.0, "LDA": 1.0, "HSE06": 1.0}, "what_explains_them_in_r²SCAN+rVV10": {"volume_per_cation_site_A3": 33.51, "density_g_per_cm3": 6.037, "by_element": {"Sc": {"coordination": 6.5, "bond_A": 2.17, "bader_charge_e": 2.14, "mean_born_charge_e": 4.1, "shift_against_O_pm_per_MV_per_cm": 2.93}, "Zr": {"coordination": 6.7, "bond_A": 2.154, "bader_charge_e": 2.7, "mean_born_charge_e": 5.46, "shift_against_O_pm_per_MV_per_cm": 2.41}, "Nb": {"coordination": 4.3, "bond_A": 1.927, "bader_charge_e": 2.84, "mean_born_charge_e": 6.14, "shift_against_O_pm_per_MV_per_cm": 3.32}, "O": {"coordination": 3.3, "bond_A": 2.146, "bader_charge_e": -1.34, "mean_born_charge_e": -2.72}}, "anions'_mean_tetragonal_shift_along_a_b_c_A": [0.27, 0.03, 0.03], "effective_polar_frequency_per_cm": 206, "ions'_part_of_the_permittivity_33": {"linear": 61.6, "between fields of ±1 MV/cm": 61.5}}}, "monoclinic (P2₁/c)": {"mean_static_permittivity": {"r²SCAN+rVV10": 20.1, "r²SCAN": 20.4, "PBEsol": 21.0, "LDA": 19.8, "HSE06": 19.6}, "static_permittivity's_principal_values": {"r²SCAN+rVV10": [16.3, 21.2, 22.9], "r²SCAN": [16.7, 21.4, 23.2], "PBEsol": [17.1, 21.9, 24.0], "LDA": [16.1, 20.7, 22.7], "HSE06": [16.4, 20.3, 22.1]}, "mean_optical_permittivity": {"r²SCAN+rVV10": 4.93, "r²SCAN": 4.89, "PBEsol": 5.35, "LDA": 5.35, "HSE06": 4.54}, "Hill_bulk_and_shear_moduli_GPa": {"r²SCAN+rVV10": [168, 93]}, "gap_eV": {"r²SCAN+rVV10": 3.52, "r²SCAN": 3.48, "PBEsol": 3.06, "LDA": 3.11, "HSE06": 4.64}, "lattice_constants_A": {"r²SCAN+rVV10": [5.283, 5.12, 5.224], "r²SCAN": [5.325, 5.146, 5.217], "PBEsol": [5.289, 5.12, 5.203], "LDA": [5.234, 5.077, 5.173], "HSE06": [5.319, 5.142, 5.189]}, "what_explains_them_in_r²SCAN+rVV10": {"angles_deg": [90.0, 90.0, 99.1], "volume_per_cation_site_A3": 34.88, "density_g_per_cm3": 5.8, "by_element": {"Sc": {"coordination": 6.6, "bond_A": 2.156, "bader_charge_e": 2.13, "mean_born_charge_e": 4.03, "shift_against_O_pm_per_MV_per_cm": 0.61}, "Zr": {"coordination": 6.7, "bond_A": 2.141, "bader_charge_e": 2.68, "mean_born_charge_e": 5.31, "shift_against_O_pm_per_MV_per_cm": 0.57}, "Nb": {"coordination": 6.4, "bond_A": 2.042, "bader_charge_e": 2.87, "mean_born_charge_e": 6.24, "shift_against_O_pm_per_MV_per_cm": 0.65}, "O": {"coordination": 3.4, "bond_A": 2.138, "bader_charge_e": -1.34, "mean_born_charge_e": -2.65}}, "largest_shear_stress_that_the_held_shape_leaves_GPa": 0.2, "effective_polar_frequency_per_cm": 348, "ions'_part_of_the_permittivity_33": {"linear": 16.1, "between fields of ±1 MV/cm": 16.1}}}}, "changes": {"from": "ZrO2, stress-free", "the polar phase's mean static permittivity": {"r²SCAN+rVV10": 0.5, "r²SCAN": 0.5, "PBEsol": 0.4, "LDA": 0.4, "HSE06": 0.5, "methods_agree_on_the_sign": "yes"}, "the polar phase's e33, in C/m²": {"r²SCAN+rVV10": 0.0, "r²SCAN": -0.03, "PBEsol": 0.0, "LDA": 0.02, "HSE06": -0.04, "methods_agree_on_the_sign": "no"}, "the polar phase's d33 with its plane clamped, in pm/V": {"r²SCAN+rVV10": -0.03, "r²SCAN": -0.09, "PBEsol": -0.01, "LDA": 0.03, "HSE06": -0.11, "methods_agree_on_the_sign": "too close to tell"}, "the tetragonal phase's mean static permittivity": {"r²SCAN+rVV10": 1.8, "r²SCAN": 2.1, "PBEsol": 2.5, "LDA": 1.2, "HSE06": 2.6, "methods_agree_on_the_sign": "yes"}, "the monoclinic phase's mean static permittivity": {"r²SCAN+rVV10": 0.3, "r²SCAN": 0.3, "PBEsol": 0.4, "LDA": 0.3, "HSE06": 0.4, "methods_agree_on_the_sign": "yes"}}, "r²SCAN+rVV10_structure_of_the_polar_phase": {"cell_A": [[10.531, 0.0, 0.0], [0.0, 10.106, 0.0], [0.0, 0.0, 10.154]], "fractional_positions": {"Sc": "0.9840 0.9918 0.9989", "Zr": "0.9839 0.9912 0.5008; 0.0162 0.7608 0.7519; 0.0142 0.7609 0.2492; 0.9850 0.4917 0.9993; 0.9856 0.4914 0.4996; 0.0157 0.2556 0.7488; 0.0161 0.2560 0.2468; 0.7674 0.9904 0.7522; 0.7670 0.9924 0.2492; 0.7379 0.7610 0.0041; 0.7343 0.7591 0.5004; 0.7656 0.4916 0.2494; 0.7345 0.2557 0.0014; 0.7360 0.2585 0.4996; 0.4854 0.9905 0.9994; 0.4846 0.9931 0.5000; 0.5130 0.7586 0.7478; 0.5153 0.7592 0.2502; 0.4842 0.4918 0.0008; 0.4841 0.4931 0.4992; 0.5159 0.2584 0.7513; 0.5149 0.2589 0.2507; 0.2645 0.9907 0.7516; 0.2644 0.9907 0.2489; 0.2331 0.7603 0.0005; 0.2333 0.7583 0.4992; 0.2655 0.4903 0.7503; 0.2645 0.4917 0.2494; 0.2324 0.2563 0.0007; 0.2351 0.2583 0.4993", "Nb": "0.7666 0.4914 0.7511", "O": "0.8663 0.8513 0.8735; 0.8833 0.8551 0.6247; 0.8658 0.8567 0.3758; 0.8809 0.8536 0.1259; 0.9300 0.5849 0.8124; 0.8122 0.5871 0.5773; 0.9318 0.5918 0.3222; 0.8167 0.5894 0.0683; 0.8592 0.3611 0.8699; 0.8838 0.3580 0.6257; 0.8655 0.3566 0.3738; 0.8845 0.3561 0.1218; 0.9321 0.0912 0.8179; 0.8157 0.0902 0.5703; 0.9336 0.0907 0.3218; 0.8163 0.0910 0.0716; 0.6175 0.8867 0.8743; 0.6341 0.8948 0.6247; 0.6161 0.8939 0.3750; 0.6332 0.8955 0.1248; 0.6878 0.6479 0.8129; 0.5646 0.6624 0.5668; 0.6837 0.6599 0.3196; 0.5682 0.6601 0.0680; 0.6192 0.3980 0.8720; 0.6405 0.3985 0.6290; 0.6157 0.3947 0.3763; 0.6335 0.3936 0.1247; 0.6819 0.1581 0.8214; 0.5659 0.1640 0.5687; 0.6835 0.1609 0.3194; 0.5652 0.1609 0.0683; 0.3666 0.8547 0.8742; 0.3836 0.8560 0.6246; 0.3657 0.8562 0.3745; 0.3849 0.8555 0.1240; 0.4346 0.5902 0.8187; 0.3156 0.5906 0.5697; 0.4334 0.5903 0.3190; 0.3169 0.5904 0.0688; 0.3671 0.3555 0.8746; 0.3866 0.3571 0.6243; 0.3657 0.3569 0.3745; 0.3832 0.3555 0.1247; 0.4351 0.0883 0.8178; 0.3159 0.0897 0.5688; 0.4342 0.0900 0.3192; 0.3176 0.0882 0.0675; 0.1177 0.8943 0.8747; 0.1330 0.8936 0.6251; 0.1154 0.8948 0.3753; 0.1353 0.8907 0.1267; 0.1810 0.6573 0.8201; 0.0643 0.6605 0.5688; 0.1827 0.6598 0.3193; 0.0647 0.6594 0.0681; 0.1138 0.3922 0.8738; 0.1353 0.3943 0.6234; 0.1152 0.3935 0.3735; 0.1336 0.3960 0.1233; 0.1853 0.1613 0.8168; 0.0659 0.1608 0.5686; 0.1849 0.1603 0.3188; 0.0685 0.1598 0.0702"}}, "run_times": ["one phase's search with PET-MAD, and its r²SCAN+rVV10 relaxations in our DFT code, 3 runs (96 atoms): 183 to 245 s each on 4 vCPUs (AMD EPYC).", "one phase's search with PET-MAD, and its r²SCAN+rVV10 relaxations in our DFT code, 3 runs (96 atoms): 160 to 309 s each on 8 vCPUs (AMD EPYC).", "r²SCAN+rVV10 relaxations and responses to fields and strains, for 3 phases, in our DFT code (96 atoms): 2,020 s on 16 vCPUs (AMD EPYC).", "the phases relaxed again in r²SCAN, in our DFT code, with steps from PET-MAD (96 atoms): 151 s on 8 vCPUs (AMD EPYC).", "r²SCAN relaxations and responses to fields and strains, for 3 phases, in our DFT code (96 atoms): 952 s on 16 vCPUs (AMD EPYC).", "the phases relaxed again in PBEsol, in our DFT code, with steps from PET-MAD (96 atoms): 114 s on 8 vCPUs (AMD EPYC).", "PBEsol relaxations and responses to fields and strains, for 3 phases, in our DFT code (96 atoms): 772 s on 16 vCPUs (AMD EPYC).", "the phases relaxed again in LDA, in our DFT code, with steps from PET-MAD (96 atoms): 81 s on 8 vCPUs (AMD EPYC).", "LDA relaxations and responses to fields and strains, for 3 phases, in our DFT code (96 atoms): 699 s on 16 vCPUs (AMD EPYC).", "HSE06 relaxations and responses to fields and strains, for 3 phases, in our DFT code (96 atoms): 314 s on one H200."]}